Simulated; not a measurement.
{"formula": "CsRbSnTeS2", "space_group": "C2/m", "property": "Bader charges", "method": {"name": "r²SCAN+rVV10, with Bader's analysis of the density", "program": "our DFT code", "known_error": "In our tests on over 100 crystals, our DFT code's and VASP's mean charges of an element differed by 0.01 e in the median, and by about 0.3 e at most, in perchlorates, where our DFT code's match a calculation with all the electrons."}, "notes": ["Sites are numbered by element in the order of the structure's list, and are given only where an element's atoms differ by 0.05 e or more.", "A Bader charge is not an oxidation state: in a salt it's usually smaller, and in an alloy it also counts how the atoms share the space.", "Our own script averages the atoms' charges, and gives any maximum of the density on a bond between two like atoms of a non-metal or metalloid to those atoms.", "The values leave out spin–orbit coupling.", "The remaining notes are on the crystal's structure and ground state.", "The gap in r²SCAN+rVV10 is typically 20 to 30% too narrow, by our tests."], "structure": {"cell": {"a": 14.398, "b": 7.273, "c": 10.6, "beta": 126.8}, "sites": [["Cs", "4i", 0.2262, 0, 0.8568], ["Rb", "4i", 0.4272, 0, 0.6357], ["Sn", "4i", 0.123, 0, 0.19], ["Te", "4i", 0.1076, 0, 0.4294], ["S", "4g", 0, 0.2496, 0], ["S", "4i", 0.305, 0, 0.2403]], "relaxed_in": "r²SCAN+rVV10", "starting_structure": "a calculated one from the Open Quantum Materials Database"}, "values": {"mean_charges_e": {"Cs": 0.81, "Rb": 0.81, "Sn": 1.33, "Te": -0.82, "S": -1.06}, "charges_of_unlike_sites_e": {"S1": -1.02, "S2": -1.1}, "mean_basin_volumes_Å3": {"Cs": 40.4, "Rb": 29.9, "Sn": 21.0, "Te": 54.5, "S": 38.2}}, "ground_state": {"method": "r²SCAN+rVV10", "program": "our DFT code", "energy_above_hull_meV_per_atom": 1, "magnetic_order": "none"}, "repeats": [{"of": "Bader's analysis", "report": ["The program critic2 divided VASP's r²SCAN+rVV10 density of our DFT code's structure among the atoms by Bader's method.", "Bader charges, in e, as each element's mean: Cs +0.81, Rb +0.81, Sn +1.31, Te −0.82 and S −1.05.", "Where an element's atoms differ, their charges by site are: S1 −1.01 and S2 −1.09."]}], "run_times": {"this_property": ["Our DFT code, r²SCAN+rVV10 single point with Bader charges (12 atoms, 96 k-points): 17 s on 16 vCPUs (Intel Xeon)."]}}